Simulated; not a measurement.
{"formula": "ZrTi2Ni2Pd2As4", "space_group": "Pm", "property": "electric field gradients and quadrupole couplings", "method": {"name": "r²SCAN", "program": "our DFT code", "known_error": "In our tests on 74 crystals, 83 quadrupole couplings of various elements lay typically 10% from the measured ones, and within 25% four times in five, though small ones can be far off."}, "notes": ["The gradients are for atoms at rest. Vzz is the tensor's principal value of largest size. A coupling is the size of eQVzz/h, for the isotope's tabulated quadrupole moment Q (Stone, IAEA, INDC(NDS)-0833, 2021). A site's number counts its element's sites in the structure's order."], "caution": "Some of these results are doubtful; see the notes after them.", "values": {"sites": {"Zr": {"Vzz_1e21_V_per_m2": -4.99, "asymmetry": 0.76, "isotope": "91Zr", "quadrupole_coupling_size_MHz": 21.2, "highest_NQR_line_MHz": 5.84}, "Ti1": {"Vzz_1e21_V_per_m2": -1.73, "asymmetry": 0.36, "isotope": "49Ti", "quadrupole_coupling_size_MHz": 10.3, "highest_NQR_line_MHz": 2.18}, "Ti2": {"Vzz_1e21_V_per_m2": -1.0, "asymmetry": 0.29, "isotope": "49Ti", "quadrupole_coupling_size_MHz": 5.98, "highest_NQR_line_MHz": 1.27}, "Ni1": {"Vzz_1e21_V_per_m2": 0.86, "asymmetry": 0.11, "isotope": "61Ni", "quadrupole_coupling_size_MHz": 3.38, "highest_NQR_line_MHz": 1.7}, "Ni2": {"Vzz_1e21_V_per_m2": -1.24, "asymmetry": 0.83, "isotope": "61Ni", "quadrupole_coupling_size_MHz": 4.85, "highest_NQR_line_MHz": 2.69}, "Pd1": {"Vzz_1e21_V_per_m2": null}, "Pd2": {"Vzz_1e21_V_per_m2": null}, "As1": {"Vzz_1e21_V_per_m2": 9.54, "asymmetry": 0.0, "Vzz_axis": "towards a neighbouring Ni", "isotope": "75As", "quadrupole_coupling_size_MHz": 71.7, "highest_NQR_line_MHz": 35.9}, "As2": {"Vzz_1e21_V_per_m2": -3.16, "asymmetry": 0.99, "isotope": "75As", "quadrupole_coupling_size_MHz": 23.8, "highest_NQR_line_MHz": 13.7}, "As3": {"Vzz_1e21_V_per_m2": -3.26, "asymmetry": 0.84, "Vzz_axis": "along b", "isotope": "75As", "quadrupole_coupling_size_MHz": 24.5, "highest_NQR_line_MHz": 13.6}, "As4": {"Vzz_1e21_V_per_m2": 14.3, "asymmetry": 0.91, "Vzz_axis": "at 52° to its shortest bond (to Ni)", "isotope": "75As", "quadrupole_coupling_size_MHz": 107, "highest_NQR_line_MHz": 60.7}}}, "structure": {"cell": {"a": 6.293, "b": 3.77, "c": 7.437, "beta": 91.33}, "sites": [["Zr", "1a", 0, 0, 0], ["Ti", "1b", 0.0718, 0.5, 0.3682], ["Ti", "1b", 0.5661, 0.5, 0.4972], ["Ni", "1a", 0.3966, 0, 0.2421], ["Ni", "1b", 0.6783, 0.5, 0.129], ["Pd", "1a", 0.8833, 0, 0.6239], ["Pd", "1b", 0.1764, 0.5, 0.7487], ["As", "1a", 0.2962, 0, 0.5452], ["As", "1a", 0.7724, 0, 0.3036], ["As", "1b", 0.3042, 0.5, 0.0748], ["As", "1b", 0.7348, 0.5, 0.8153]], "relaxed_in": "r²SCAN", "starting_structure": "a calculated one from the Open Quantum Materials Database"}, "ground_state": {"method": "r²SCAN", "program": "our DFT code", "energy_above_hull_meV_per_atom": 20, "magnetic_order": "none"}, "notes_on_the_results": {"notes": ["In 10²¹ V/m², Vzz comes out as +2.17 (asymmetry 0.02) at Pd1 and −3.86 (asymmetry 0.01) at Pd2. That isn't given as a value, since it's what is left of large parts that cancel, on which our codes have disagreed.", "By Löwdin's projections, As1's p orbital along the axis of Vzz holds 1.24 electrons, and the two across it 1.33 each on average; As3's p orbital along the axis of Vzz holds 1.31 electrons, and the two across it 1.30 each on average; As4's p orbital along the axis of Vzz holds 1.16 electrons, and the two across it 1.30 each on average. These counts move charge from anions to cations, so they compare only between sites with like neighbours, and to about 0.03 electron. In our tests an imbalance of under 0.2 electron followed the gradient poorly.", "The gradient at Ni1 and Ni2 is less sure than the known error says. In our repeats of gradients over 0.3 × 10²¹ V/m² that passed our other checks, our DFT code's and VASP's sizes differed by over a quarter at 17 of 48 sites of Ni and 12 of 44 of Ir, against 4% of all others.", "At Zr, Ti1, Ti2, Ni1 and Ni2, a coarser mesh of k-points may change the gradient by up to a quarter, or by 0.04 × 10²¹ V/m² where it is small.", "Where the asymmetry is near 1, Vzz's sign and axis say little."]}, "run_times": {"this_property": ["Our DFT code, r²SCAN single point with electric field gradients, 2 runs (11 atoms): 31 s (480 k-points) and 48 s (1,080 k-points) on 16 vCPUs (AMD EPYC).", "Our DFT code, r²SCAN single point (11 atoms, 480 k-points): 34 s on 16 vCPUs (AMD EPYC).", "Together these used 30 vCPU-minutes."]}}